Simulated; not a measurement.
{"formula": "C16H14N4O2", "space_group": "P-1", "property": "refractive index and optical absorption", "method": {"name": "r²SCAN+rVV10 by independent particles, moved to HSE06's gap, without excitons, local fields, phonons or spin–orbit coupling", "program": "dft", "known_error": "In our tests on three crystals of molecules or rare-gas atoms the refractive index was 6 to 9% too high, partly because their relaxed cells are denser than the measured ones."}, "notes": ["Local fields, which are strong in a molecule or a molecular ion, would lower the index most along its bonds, and can halve the birefringence, though they hardly changed a carbonate's.", "The onsets rest on HSE06's gap, which is too narrow in such crystals, and leave out excitons, which lower a real edge and so take back much of that error, or reverse it. In our two tests, that gap lay 0.3 and 0.4 eV above the measured edge of absorption.", "Coordinates of k are in the reciprocal axes of the conventional cell."], "caution": "The crystal's structure or ground state is in some doubt; see the notes after the results.", "values": {"refractive_index_at_long_wavelengths": 1.87, "electronic_permittivity": 3.51, "refractive_index_at_589_nm": 2.11, "refractive_index_at_589_nm_by_polarisation": {"at 33° from a": 1.79, "at 40° from c": 2.12, "at 40° from b": 2.38}, "birefringence_at_long_wavelengths": 0.412, "birefringence_at_589_nm": 0.594, "abbe_number": null, "onset_of_direct_absorption_at_1_per_μm_eV": 2.16, "onset_above_band_gap_eV": 0.02, "onset_of_direct_absorption_at_10_per_μm_eV": 2.21, "direct_absorption_at_589_nm_per_μm": 0, "efficiency_of_an_ideal_solar_cell_0.5_μm_thick_by_direct_absorption_percent": 11.4}, "structure": {"cell": {"a": 7.733, "b": 9.515, "c": 10.647, "alpha": 92.34, "beta": 107.26, "gamma": 113.95}, "sites": [["C", "2i", 0.0061, 0.3098, 0.1169], ["C", "2i", 0.0578, 0.3887, 0.3831], ["C", "2i", 0.1257, 0.6426, 0.7143], ["C", "2i", 0.1522, 0.685, 0.8486], ["C", "2i", 0.1718, 0.097, 0.869], ["C", "2i", 0.1769, 0.0453, 0.7475], ["C", "2i", 0.1889, 0.3411, 0.216], ["C", "2i", 0.2151, 0.3804, 0.3507], ["C", "2i", 0.2106, 0.7898, 0.3565], ["C", "2i", 0.2442, 0.7466, 0.2434], ["C", "2i", 0.2575, 0.1582, 0.6747], ["C", "2i", 0.2693, 0.9475, 0.3994], ["C", "2i", 0.3071, 0.3549, 0.8462], ["C", "2i", 0.3213, 0.3152, 0.7241], ["C", "2i", 0.3626, 0.0568, 0.3286], ["C", "2i", 0.3902, 1.0026, 0.2169], ["H", "2i", -0.0122, 0.2804, 0.0132], ["H", "2i", 0.0788, 0.4185, 0.4877], ["H", "2i", 0.116, 0.0137, 0.9308], ["H", "2i", 0.1255, 0.9223, 0.7115], ["H", "2i", 0.1397, 0.7034, 0.4106], ["H", "2i", 0.1984, 0.6243, 0.2063], ["H", "2i", 0.2502, 0.6396, 0.6889], ["H", "2i", 0.3001, 0.3033, 0.085], ["H", "2i", 0.3388, 0.7702, 0.0303], ["H", "2i", 0.3552, 0.4005, 0.4275], ["H", "2i", 0.3562, 0.4762, 0.8885], ["H", "2i", 0.3872, 0.4048, 0.6707], ["H", "2i", 0.4097, 0.1802, 0.3588], ["H", "2i", 0.4613, 0.0836, 0.1585], ["O", "2i", 0.333, 0.7214, 0.9424], ["O", "2i", 0.3424, 0.3345, 0.185], ["N", "2i", 0.2283, 0.9825, 0.5146], ["N", "2i", 0.2367, 0.2482, 0.9186], ["N", "2i", 0.2924, 0.1257, 0.556], ["N", "2i", 0.3316, 0.8503, 0.1743]], "relaxed_in": "r²SCAN+rVV10", "starting_structure": "a measured one from the Crystallography Open Database"}, "ground_state": {"method": "r²SCAN+rVV10", "program": "dft", "energy_above_hull_meV_per_atom": 262, "magnetic_order": "none"}, "notes_on_the_results": {"notes": ["Every transition is moved up by 0.87 eV, which makes the least direct gap 2.16 eV, as in HSE06. That is also its band gap, to within 0.02 eV.", "The transition across r²SCAN+rVV10's least direct gap, at a point near k = (−0.28, 0.53, 0.31), is forbidden or nearly so: its Kane energy 2|p|²/m is under 0.01 eV. The first transition at that point whose mean Kane energy is 1 eV or more lies 1.72 eV higher. But absorption is strong just above that gap, so the transition across the least direct gap doesn't describe the edge.", "Some polarisation reaches 1 per μm at 2.16 eV, and each has done so by 2.33 eV. But they don't all reach it at once until 2.89 eV.", "Up to 9 eV, the mean ε₂, smoothed by 0.1 eV, has 8 peaks, of which the lowest in energy and the most prominent are 0.29 at 3.0 eV, 5.1 at 4.2 eV, 5.6 at 6.4 eV and 2.2 at 7.6 eV.", "The mean index doesn't rise from 656 nm to 486, where it is 1.98 and 1.95, so it has no Abbe number.", "Sunlight (AM1.5G) offers 11.6 mA/cm² above the band gap of 2.14 eV, of which a film 500 nm thick on a mirror, with no reflection at its front, absorbs 6.8. With only the radiative loss of a perfect absorber with that gap, a film's efficiency would be 11.4%.", "The remaining notes are on the crystal's structure and ground state.", "Its volume ends 9% smaller than in the measured structure from which it began. The calculation leaves out thermal and zero-point expansion.", "In our tests on crystals of molecules, so narrow a gap in r²SCAN+rVV10 was typically 25 to 40% narrower than HSE06's, which may itself be too narrow."]}, "run_times": {"this_property": ["HSE06 single point with band energies (72 atoms, 18 k-points, bands at 8 k-points): 53 s on 32 vCPUs (Intel Xeon).", "r²SCAN+rVV10 single point with independent-particle optics (72 atoms, 36 k-points, 277 bands, k·p interpolation between the k-points): 48 s on 16 vCPUs (AMD EPYC).", "r²SCAN+rVV10 single point with independent-particle optics (72 atoms, 36 k-points, 1 k-point for the optics, 85 empty bands): 50 s on 16 vCPUs (Intel Xeon).", "Together these used 54 vCPU-minutes."]}}